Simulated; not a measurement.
{"formula": "Mg2GaCr3S8", "space_group": "R-3m", "property": "relaxed structure and formation energy", "method": {"name": "r²SCAN", "program": "dft", "known_error": "On compounds other than oxides and halides in our tests, it missed measured formation enthalpies by 0.06 eV per atom and volumes by 1.6% on average. Its competing phases and elements may have used any of our builds. Put on one zero, their energies agreed within 0.13 meV per atom in nine of ten, but about one magnetic run in fifty ended in another state."}, "notes": ["A learned potential took the relaxation's first steps, and DFT finished it. No distortion of lower symmetry was looked for, except any that an order of spins or orbitals brings, so the crystal may be unstable against one.", "The hull is built from a list of measured and predicted phases of these elements, in the same method. Most of those were relaxed by a learned potential and then loosely by DFT, which in a few left the potential's cell as it was.", "In our tests the cohesive energies of 22 transition metals missed by 0.4 eV per atom on average, and a compound carries its elements' errors in proportion.", "A label such as S1 counts that element's sites, in the structure's order.", "Our list of phases has no other structure of this formula, so none was compared.", "The relaxed crystal is itself among the listed phases, one from the Materials Project.", "Its gap is called direct or indirect in the zone of the magnetic cell, which is twice as large as the crystal's primitive cell and folds its bands.", "r²SCAN can choose the wrong magnetic order, or give one to a crystal that really has none."], "caution": "Some of these results are doubtful; see the notes after them.", "structure": {"cell": {"a": 7.217, "c": 17.694}, "sites": [["Mg", "6c", 0, 0, 0.3756], ["Ga", "3a", 0, 0, 0], ["Cr", "9d", 0.5, 0, 0.5], ["S", "6c", 0, 0, 0.2378], ["S", "18h", 0.151, 0.849, 0.0887]], "relaxed_in": "r²SCAN", "before_relaxation": {"source": "a calculated one from the Materials Project", "space_group": "R-3m", "cell": {"a": 7.245, "c": 17.781}, "sites": [["Mg", "6c", 0, 0, 0.3755], ["Ga", "3a", 0, 0, 0], ["Cr", "9d", 0.5, 0, 0.5], ["S", "6c", 0, 0, 0.2366], ["S", "18h", 0.1508, 0.8492, 0.0896]]}}, "values": {"formation_energy_eV_per_atom": -1.178, "energy_above_hull_meV_per_atom": 28, "cohesive_energy_eV_per_atom": 4.06, "band_gap_eV": 1.84, "gap_is_direct": false, "least_direct_gap_eV": 1.86, "density_g_per_cm3": 3.31, "volume_Å3_per_atom": 19.0, "magnetic_order": "antiferromagnetic", "kind_of_order_is_decided_in_this_method": true, "net_moment_μB_per_formula_unit": 0.0, "dimensions_of_bonding": 3, "is_polar": false, "nearest_neighbours_Å": {"Cr–S": 2.42, "Mg–S": 2.42, "Ga–S": 2.46}, "neighbours": {"Mg": "4 S (3 at 2.42 and 1 at 2.44 Å) [MgS₄ tetrahedron]", "Ga": "6 S at 2.46 Å [GaS₆ octahedron, angles 83 to 97°]", "Cr": "6 S (4 at 2.42 and 2 at 2.43 Å) [CrS₆ octahedron, angles 84 to 96°]", "S1": "3 Cr at 2.43 Å and 1 Mg at 2.44 Å", "S2": "1 Mg at 2.42 Å, 2 Cr at 2.42 Å and 1 Ga at 2.46 Å"}, "shortest_distances_of_other_pairs_Å": {"Cr–Cr": 3.61, "Ga–Cr": 3.61}, "lowest_mixture_of_other_formulas": [{"formula": "MgCr2S4", "space_group": "Fd-3m", "share_of_atoms": 0.75, "formation_energy_eV_per_atom": -1.248, "structure_is_from": "the Materials Project"}, {"formula": "MgGa2S4", "space_group": "C2/c", "share_of_atoms": 0.25, "formation_energy_eV_per_atom": -1.083, "structure_is_from": "the Materials Project"}], "energy_above_that_mixture_meV_per_atom": 28}, "notes_on_the_results": {"notes": ["Through its 4 S, Mg shares corners with 3 Ga and 9 Cr. Through its 6 S, Ga shares edges with 6 Cr, and corners with 6 Mg. Through its 6 S, Cr shares edges with 2 Ga and 4 Cr, and corners with 6 Mg.", "The formation energy is relative to hcp Mg, α-Ga, antiferromagnetic bcc Cr and orthorhombic S₈.", "Without a U, the gap in r²SCAN of a compound with moments on an open d shell can be several times too narrow."]}, "run_times": {"relaxation_and_ground_state": ["The learned potential PET-OMat, first guess at the structure, which DFT may not use (14 atoms): 10 s on 4 vCPUs (AMD EPYC).", "r²SCAN single point, 9 runs: from 12 s (14 atoms, 50 k-points, light settings) to 40 s (28 atoms, 98 k-points, spin-polarised) on 4 vCPUs, summing to 2.8 min.", "r²SCAN single point, 4 runs (28 atoms, spin-polarised, light settings): from 10 s (25 k-points) to 18 s (32 k-points) on 16 vCPUs (AMD EPYC), summing to 59 s.", "r²SCAN relaxation (14 atoms, 50 k-points, spin-polarised, 5 steps): 22 s on 4 vCPUs (Intel Xeon Platinum 8488C).", "r²SCAN single point with band energies, 3 runs (28 atoms, 98 k-points, spin-polarised): from 60 s (bands at 11 k-points) to 70 s (bands at 14 k-points) on 4 vCPUs (Intel Xeon), summing to 3.3 min.", "Together these used 42 vCPU-minutes."]}}